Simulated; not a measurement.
{"formula": "Tl2BiP2S7", "space_group": "C2/c", "property": "relaxed structure and ground state", "method": {"name": "r²SCANh", "program": "dft", "in_general": "The crystal is relaxed with density functional theory in a plane-wave PAW code, using r²SCANh, a hybrid of r²SCAN with a tenth of exact exchange, with spin. DFT starts from a learned potential's guess (PET-MAD or PET-OMat) where that lies near the starting structure, and from the starting structure too where the guess goes far. A few collinear magnetic orders are tried wherever a moment survives, and the relaxation keeps the starting symmetry unless such an order lowers it. All this is at 0 K, for perfectly ordered crystals, without zero-point energy, spin–orbit coupling, a Hubbard U or long-range dispersion forces. Here r²SCAN relaxes each crystal first and searches its magnetic orders. r²SCANh then relaxes it again on a coarser k-mesh, and its energy is corrected to the usual mesh by the change that r²SCAN shows between the two. That leaves an error of about 2 meV per atom in an insulator, and up to 20 in a metal. Where both functionals give a crystal no moments and a gap of over 0.15 eV, and r²SCAN shows that the coarser mesh displaces its structure, that is corrected in the same way.", "caveats": ["Spin–orbit coupling, which is left out, may narrow this gap. In our tests on 266 insulators with bismuth, pooled over methods from PBE and r²SCAN to hybrids and G₀W₀, it took 0.45 eV off the gap in the median, and up to 1.7."]}, "structure": {"cell": {"a": 23.291, "b": 6.759, "c": 18.896, "beta": 120.66}, "sites": [["Tl", "8f", 0.0073, 0.0437, 0.3816], ["Tl", "8f", 0.1778, 0.4986, 0.5283], ["Bi", "8f", 0.1628, 0.4398, 0.747], ["P", "8f", 0.0492, 0.4695, 0.8084], ["P", "8f", 0.1634, 0.0097, 0.1366], ["S", "8f", 0.0291, 0.4721, 0.8985], ["S", "8f", 0.0969, 0.2191, 0.805], ["S", "8f", 0.1003, 0.2235, 0.5856], ["S", "8f", 0.1, 0.2929, 0.3029], ["S", "8f", 0.1077, 0.2594, 0.1042], ["S", "8f", 0.2166, 0.0326, 0.7623], ["S", "8f", 0.2306, 0.0187, 0.0965]], "relaxed_in": "r²SCANh", "starting_structure": "a measured one from the Crystallography Open Database", "before_relaxation": {"space_group": "C2/c", "cell": {"a": 22.964, "b": 6.694, "c": 18.472, "beta": 121.2}, "sites": [["Tl", "8f", 0.011, 0.0234, 0.3864], ["Tl", "8f", 0.1819, 0.4988, 0.5269], ["Bi", "8f", 0.1605, 0.4558, 0.7454], ["P", "8f", 0.0488, 0.4824, 0.8112], ["P", "8f", 0.1624, 0.0021, 0.1348], ["S", "8f", 0.0242, 0.4837, 0.8996], ["S", "8f", 0.0985, 0.2295, 0.8104], ["S", "8f", 0.0986, 0.2356, 0.5827], ["S", "8f", 0.1015, 0.2754, 0.3088], ["S", "8f", 0.1048, 0.252, 0.0982], ["S", "8f", 0.2168, 0.0349, 0.7642], ["S", "8f", 0.2305, 0.0085, 0.0931]]}}, "values": {"volume_Å3_per_atom": 26.65, "density_g_per_cm3": 4.69, "formation_energy_eV_per_atom": -0.48, "band_gap_eV": 2.97, "least_direct_gap_eV": 3.04, "magnetic_order": "none"}, "measured": ["Measured at 175 K: a = 22.964 Å, b = 6.694 Å, c = 18.472 Å and β = 121.20° (McGuire et al., Chemistry of Materials, 2005; COD 4000519). The relaxed volume is 5.3% larger. In the measured cell, the relaxed fractional coordinates put every atom within 0.16 Å of its measured place."], "notes_on_the_results": {"notes": ["Relaxed Tl₂BiP₂S₇: space group C2/c, 48 atoms in the primitive cell, 26.65 Å³ per atom, 4.69 g/cm³", "Neighbours: Tl1 has 9 S at 3.18 to 3.60 Å [1 more S at 4.16 Å]. Tl2 has 5 S at 3.06 to 3.49 Å [1 more S at 3.71 Å]. Bi has 7 S at 2.74 to 3.09 Å. P1 has 3 S (1 at 1.98, 1 at 2.03 and 1 at 2.04 Å) and 1 P at 2.23 Å. P2 has 4 S (1 at 2.02, 1 at 2.03 and 2 at 2.06 Å). S1 has 1 P at 1.98 Å and 3 Tl (1 at 3.06, 1 at 3.30 and 1 at 3.51 Å). S2 and S4 have 1 P at 2.03 to 2.04 Å, 1 Bi at 2.74 to 2.85 Å (P–S–Bi 87 to 89°) and 2 Tl at 3.51 to 3.60 Å. S3 has 1 P at 2.03 Å, 1 Bi at 3.00 Å and 3 Tl (1 at 3.14, 1 at 3.39 and 1 at 3.54 Å). S5 has 1 P at 2.02 Å, 1 Bi at 3.09 Å and 2 Tl at 3.13 and 3.18 Å. S6 has 1 P at 2.06 Å, 2 Bi at 2.97 and 2.98 Å and 1 Tl at 3.44 Å. S7 has 1 P at 2.06 Å, 1 Bi at 2.74 Å (P–S–Bi 93°) and 1 Tl at 3.49 Å. The shortest Bi–P distance is 3.40 Å and Tl–P 3.69 Å.", "DFT ends in this structure both from the starting structure and from a learned potential's guess. Those two relaxations were in r²SCAN, from whose result r²SCANh went on.", "Formation energy: −0.480 eV per atom, from hcp Tl (space group P6_3/mmc), rhombohedral Bi (space group R-3m), black P (space group Cmce; measured enthalpies usually start from red P or else from white P, which lies higher) and orthorhombic S₈ (space group Fddd).", "Magnetism: no moments.", "r²SCAN had relaxed the crystal to 26.66 Å³ per atom.", "Band gap (r²SCANh): 2.97 eV, indirect, from a point near k = (0.83, 0.39, 0.08) to a point near k = (0.27, 0, −0.48). The least direct gap is 3.04 eV, at Γ. Spin–orbit coupling, which is left out, may narrow this gap. In our tests on 266 insulators with bismuth, pooled over methods from PBE and r²SCAN to hybrids and G₀W₀, it took 0.45 eV off the gap in the median, and up to 1.7. On this structure r²SCAN's gap is 2.43 eV, and its least direct gap is 2.50 eV. Here k is in the reciprocal axes of the conventional cell."]}, "run_times": {"this_calculation": ["The learned potential PET-MAD, first guess at the structure, which DFT may not use (48 atoms): 35 s on 4 vCPUs (AMD EPYC).", "r²SCAN single point, 3 runs (48 atoms): from 16 s (36 k-points) to 37 s (10 k-points, spin-polarised) on 16 vCPUs, summing to 74 s.", "r²SCAN single point (48 atoms, 5 k-points): 31 s on 4 vCPUs (Intel Xeon).", "r²SCAN relaxation, 4 runs (48 atoms): from 16 s (9 k-points, 6 steps) to 39 s (10 k-points, 9 steps) on 16 vCPUs (AMD EPYC), summing to 98 s.", "r²SCANh relaxation (48 atoms, 5 k-points, 7 steps): 76 s on 32 vCPUs (AMD EPYC).", "r²SCAN single point with band energies, 3 runs (48 atoms, 10 k-points): from 19 s (bands at 11 k-points) to 49 s (bands at 32 k-points) on 16 vCPUs (AMD EPYC), summing to 95 s.", "r²SCANh single point with band energies (48 atoms, 5 k-points, bands at 4 k-points): 43 s on 32 vCPUs (AMD EPYC).", "Together these used 2.3 vCPU-hours."]}}